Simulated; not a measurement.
{"formula": "ScTaIr6", "space_group": "P4/mmm", "property": "optical response and colour of a metal", "method": {"name": "r²SCAN", "program": "dft", "known_error": "In our tests on 21 metals, its reflectance near 633 nm missed the measured one by 4 percentage points in the median, but by 19 to 28 in copper, TiN and AuAl₂, and in an earlier test by 38 in VN."}, "notes": ["The spectrum is that of independent particles, without local fields or spin–orbit coupling. The free electrons' damping isn't calculated, but taken as 0.1 eV. The transitions between bands are smeared by 0.1 eV, and their lifetimes, which would smooth peaks and dips, are left out.", "A reflectance is a flat surface's at normal incidence, and the colour is that of its mirror reflection in daylight. They and ε are means over polarisations. The film is free-standing and has that mean ε, and the sunlight is AM1.5G. The sphere is far smaller than the wavelength, and a value for a range is a mean over photon energy. The dip is the lowest clear local minimum from 390 to 750 nm, and its place is only rough.", "The lowest plasmon is taken as the first energy at which ε₁ rises through zero with an ε₂ under 2, or under 5 if that zero is sharp. The strongest peak of energy loss can lie far higher. Over 8 eV ε₁ often grazes zero, so the plasmon can be many eV wide, and another zero could have counted. Its energy hasn't been tested against measurement."], "values": {"unscreened_plasma_energy_of_free_electrons_eV": 5.73, "least_unscreened_plasma_energy_over_polarisations_eV": 5.67, "polarisation_of_plasmon_and_onset": "none, as they are those of the mean ε", "lowest_plasmon_eV": 13.89, "interband_onset_eV": null, "reflectance_percent": {"450 nm": 58, "550 nm": 51, "633 nm": 51, "650 nm": 50}, "permittivity_at_633_nm": {"ε1": 8.9, "ε2": 22}, "dip_in_reflectance": {"wavelength_nm": 690, "reflectance_percent": 48}, "interband_ε2": {"0.5 eV": 50, "0.75 eV": 31, "1 eV": 32, "1.25 eV": 42, "1.5 eV": 24, "2 eV": 22, "3 eV": 25, "5 eV": 12}, "colour_CIELAB": {"L*": 77, "a*": 1, "b*": -6, "C*": 6}, "sunlight_absorbed_by_an_opaque_piece_percent": 40, "daylight_through_a_10_nm_film_percent": 18, "width_of_hyperbolic_range_eV": 0.0, "absorption_of_a_small_sphere_in_water_um2_per_um3": {"400 to 700 nm": 8.4, "700 to 1350 nm": 5.0}, "mean_interband_ε2_from_800_to_2500_nm": 35}, "structure": {"cell": {"a": 3.911, "c": 7.804}, "sites": [["Sc", "1a", 0, 0, 0], ["Ta", "1b", 0, 0, 0.5], ["Ir", "1c", 0.5, 0.5, 0], ["Ir", "1d", 0.5, 0.5, 0.5], ["Ir", "4i", 0, 0.5, 0.2556]], "relaxed_in": "r²SCAN", "starting_structure": "a guess, made by putting other elements into another crystal's structure, and relaxing or resizing it with learned potentials"}, "ground_state": {"method": "r²SCAN", "program": "dft", "energy_above_hull_meV_per_atom": 0, "magnetic_order": "none"}, "notes_on_the_results": {"notes": ["The free electrons' plasma energy is 5.73 eV (5.8 across c and 5.7 along c). The mean ε₁ first rises through zero at 1.03 eV, but with an ε₂ of 38 that is too damped to count as a plasmon. The lowest zero that is sharp, or has little loss, is the plasmon at 13.89 eV.", "Up to 8 eV, the mean ε₂ of the transitions between bands has local peaks of 44 at 1.2 eV and 32 at 2.7 eV. It is already over 1 at 0.3 eV, the lowest energy that is looked at, so no onset is given. A clear window, in which it stays under 1 just above the plasmon, is looked for only where the plasmon lies under 5 eV.", "Between 0.5 and 5 eV, a small sphere of it in water absorbs with its most prominent peak at 1.68 eV, where its cross-section for each volume is 9.4 μm² per μm³ and ε is −0.36 + 18i for the polarisation that absorbs most. By 5 eV that cross-section has risen further, to 35. The sphere's plasmon needs ε₁ near −3.5 and a small ε₂.", "From 1.03 eV to 1.15 eV, ε₁ is negative for one polarisation and positive for another. But to count as hyperbolic it has to be larger in size than ε₂ in both, and no such range is 0.05 eV wide. Within that stretch it comes nearest at 1.11 eV, where ε is 2.9 + 43i across c and −3.2 + 46i along c."]}, "run_times": {"this_property": ["r²SCAN single point with independent-particle optics (8 atoms, 486 k-points, 77 empty bands): 15 min on 4 vCPUs (AMD EPYC)."]}}